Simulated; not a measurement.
{"title": "Bi dissolved in NiAl", "series": ["Bi in intermetallic compounds, on a host atom's site", "Guests in NiAl, on the Al site", "Guests in NiAl, on the Ni site"], "method": "Plane-wave PAW DFT in our DFT code, in a neutral periodic cell of the ideal crystal, of fixed size, at 0 K, with no zero-point energy or spin–orbit coupling. The learned potential PET-OMat-S 1.0 proposed starting structures, and gives none of the values. r²SCAN relaxed them with quicker settings: a 2×2×2 k-mesh, a smearing of 0.2 eV, coarser grids, larger cores for a host's late metals, and plane waves that fade out around 390 eV. r²SCAN's energies are single points at those structures, on a 6×6×6 mesh (interpolated from a coarser one) with that cutoff at 510 eV and a search for lower electronic and magnetic states, and are extrapolated from a smearing of 0.1 eV to none. PBEsol, RPBE and optB86b-vdW gave single points on the coarse mesh, with spin only where r²SCAN has moments and with those structures stretched to each one's own lattice, and take r²SCAN's correction for the mesh.", "definitions": "A solution energy is that of putting one guest atom in the crystal, and is positive where that costs energy. The guest comes from rhombohedral Bi. A removed host atom goes to a reservoir at either of two limits. Each is where the host meets that pure element (face-centred cubic Ni; face-centred cubic Al) or, if that comes first, where the other element's vacancies cost nothing. Each method has its own limits, which are named as in r²SCAN. These are outer bounds, which ignore antisites, the host's other compounds and any that the guest would form. A relaxation volume is by how much the defect would swell a free crystal, from the cell's pressure. The strain energy is roughly what that swelling would take off the solution energy, and hasn't been taken off. A route's highest saddle includes the making of any vacancy, and so is its activation energy in equilibrium, along its easiest direction. Routes and sites that aren't listed aren't compared, and may be lower.", "known_errors": "These solution energies haven't been checked against measurements. In compounds, activation energies were on average 51% off the measured ones, and 9 of 10 were too high. That misses our mark for the values. In tests, a final mesh 1.6 times as dense moved 9 solution energies by 0.03 eV on average (0.9% of their size, and 0.06 eV at most). Cells of twice the size moved 15 solution energies by 0.05 eV on average (1.4% of their size, and 0.19 eV at most). VASP in our DFT code's place moved 9 solution energies by 0.01 eV on average (0.3% of their size, and 0.03 eV at most).", "doubts": ["Some of these results are doubtful; see the notes after them."], "host": {"name": "NiAl", "structure": "CsCl type", "space_group": "Pm-3m (221)", "r²SCAN lattice constants, Å": [2.864, 2.864, 2.864], "r²SCAN bulk modulus, GPa": 176, "supercell": "108 sites, at least 12.15 Å from their images", "formation energy, eV per atom": {"r²SCAN": -0.67, "PBEsol": -0.67, "RPBE": -0.64, "optB86b-vdW": -0.66}, "r²SCAN mean Bader charges, e": {"Ni": -1.94, "Al": 1.94}, "r²SCAN chemical potentials, in eV from the pure elements'": {"Ni-rich": {"Ni": 0.0, "Al": -1.35}, "Al-rich (where Ni vacancies cost nothing)": {"Ni": -1.06, "Al": -0.29}}}, "sites": {"on the Ni site": {"solution energy, eV": {"against pure Ni": {"r²SCAN": 5.68, "PBEsol": 5.22, "RPBE": 5.09, "optB86b-vdW": 5.25}, "Ni-rich": {"r²SCAN": 5.68, "PBEsol": 5.22, "RPBE": 5.09, "optB86b-vdW": 5.25}, "Al-rich (where Ni vacancies cost nothing)": {"r²SCAN": 4.62, "PBEsol": 4.1, "RPBE": 4.05, "optB86b-vdW": 4.19}}, "agreement": "r²SCAN, PBEsol, RPBE and optB86b-vdW put its value against pure Ni from 5.09 to 5.68 eV, a spread of 10% of r²SCAN's value.", "in r²SCAN": {"guest's nearest atoms' distances, Å": {"Al": [2.72, 2.72, 2.72, 2.72, 2.72, 2.72, 2.72, 2.72], "Ni": [2.87, 2.88, 2.88, 2.88, 2.88, 2.88]}, "guest's Bader charge, e": -1.22, "guest's Bader volume, Å³": 24.0, "guest's moment, μB": 0.0, "relaxation volume, Å³": 20.8, "those distances in the perfect crystal, Å": {"Al": [2.48, 2.48, 2.48, 2.48, 2.48, 2.48, 2.48, 2.48], "Ni": [2.86, 2.86, 2.86, 2.86, 2.86, 2.86]}, "guest's distance from the site, Å": 0.0, "largest move of a host atom, Å": 0.24, "strain energy of the fixed cell, eV": 0.19, "atoms around the guest (x y z from it, Å)": "Al -1.57 -1.57 -1.57; Al -1.57 -1.57 1.57; Al 1.57 -1.57 1.57; Al 1.57 -1.57 -1.57; Al -1.57 1.57 -1.57; Al -1.57 1.57 1.57; Al 1.57 1.57 1.57; Al 1.57 1.57 -1.57; Ni 0.00 0.00 -2.87; Ni -2.88 0.00 0.00; Ni 0.00 0.00 2.88; Ni 2.88 0.00 0.00; Ni 0.00 -2.88 0.00; Ni 0.00 2.88 0.00"}}, "on the Al site": {"solution energy, eV": {"against pure Al": {"r²SCAN": 3.78, "PBEsol": 3.33, "RPBE": 3.42, "optB86b-vdW": 3.41}, "Ni-rich": {"r²SCAN": 2.43, "PBEsol": 1.99, "RPBE": 2.15, "optB86b-vdW": 2.1}, "Al-rich (where Ni vacancies cost nothing)": {"r²SCAN": 3.49, "PBEsol": 3.11, "RPBE": 3.19, "optB86b-vdW": 3.16}}, "agreement": "r²SCAN, PBEsol, RPBE and optB86b-vdW put its value against pure Al from 3.33 to 3.78 eV, a spread of 12% of r²SCAN's value.", "in r²SCAN": {"guest's nearest atoms' distances, Å": {"Ni": [2.6, 2.6, 2.6, 2.6, 2.6, 2.6, 2.6, 2.6], "Al": [2.95, 2.95, 2.95, 2.95, 2.95, 2.95]}, "guest's Bader charge, e": -0.21, "guest's Bader volume, Å³": 19.4, "guest's moment, μB": 0.0, "relaxation volume, Å³": 12.7, "those distances in the perfect crystal, Å": {"Ni": [2.48, 2.48, 2.48, 2.48, 2.48, 2.48, 2.48, 2.48], "Al": [2.86, 2.86, 2.86, 2.86, 2.86, 2.86]}, "guest's distance from the site, Å": 0.0, "largest move of a host atom, Å": 0.12, "strain energy of the fixed cell, eV": 0.07, "atoms around the guest (x y z from it, Å)": "Ni 1.50 1.50 1.50; Ni -1.50 -1.50 -1.50; Ni -1.50 1.50 -1.50; Ni -1.50 -1.50 1.51; Ni 1.51 1.50 -1.50; Ni 1.50 -1.50 1.51; Ni 1.50 -1.50 -1.51; Ni -1.50 1.50 1.50; Al 0.00 -2.95 0.00; Al 0.00 2.95 0.00; Al -2.95 0.00 0.00; Al 0.00 0.00 -2.95; Al 2.95 0.00 0.00; Al 0.00 0.00 2.95"}}}, "compared": {"Ni-rich": {"lowest of these sites": {"r²SCAN": "Al site", "PBEsol": "Al site", "RPBE": "Al site", "optB86b-vdW": "Al site"}, "each route's highest saddle over the guest on its lowest site, or in a pair with a vacancy where that lies lower, eV": {"by Ni vacancies": {"r²SCAN": 6.09, "PBEsol": 6.14, "RPBE": 5.68, "optB86b-vdW": 5.97}, "by Al vacancies": {"r²SCAN": 2.59, "PBEsol": 2.46, "RPBE": 2.19, "optB86b-vdW": 2.28}}, "such a pair's depth under the lowest site, with its vacancy paid for and with no clusters, eV": {"on Al sites": {"r²SCAN": 0.05, "PBEsol": 0.06, "RPBE": 0.1, "optB86b-vdW": 0.12}}, "lowest of these routes": {"r²SCAN": "by Al vacancies", "PBEsol": "by Al vacancies", "RPBE": "by Al vacancies", "optB86b-vdW": "by Al vacancies"}}, "Al-rich (where Ni vacancies cost nothing)": {"lowest of these sites": {"r²SCAN": "Al site", "PBEsol": "Al site", "RPBE": "Al site", "optB86b-vdW": "Al site"}, "each route's highest saddle over the guest on its lowest site, eV": {"by Ni vacancies": {"r²SCAN": 2.87, "PBEsol": 2.73, "RPBE": 2.46, "optB86b-vdW": 2.66}, "by Al vacancies": {"r²SCAN": 3.6, "PBEsol": 3.52, "RPBE": 3.13, "optB86b-vdW": 3.22}}, "lowest of these routes": {"r²SCAN": "by Ni vacancies", "PBEsol": "by Ni vacancies", "RPBE": "by Ni vacancies", "optB86b-vdW": "by Ni vacancies"}}}, "notes_on_the_results": {"doubts": ["In r²SCAN the guest and a vacancy on the Ni sites still attract by 0.29 eV when 4.96 Å apart. If that comes from the cell's size, that site's solution, binding and activation energies are off by up to as much.", "The route by Ni vacancies has doubts, which its own record lists.", "The route by Al vacancies has doubts, which its own record lists."]}, "run_times": ["r²SCAN relaxation of the perfect supercell, in our DFT code (108 atoms): 32 s on 16 vCPUs (AMD EPYC).", "r²SCAN single points at the full cutoff, on the fine mesh with a search for lower electronic states, and on the coarse mesh, in our DFT code (108 atoms): 1,017 s on 16 vCPUs (AMD EPYC).", "single points in PBEsol, RPBE, optB86b-vdW, in our DFT code (108 atoms): 93 s on 8 vCPUs (AMD EPYC).", "relaxations of a reference crystal or molecule in each functional, in our DFT code, 8 runs (1 to 6 atoms): 6 to 62 s each on 8 vCPUs (AMD EPYC, Intel Xeon).", "a search for single sites' forms with the learned potential PET-OMat-S 1.0, which only proposes structures, 2 runs (108 atoms): 57 to 59 s each on 4 vCPUs (AMD EPYC).", "r²SCAN relaxations of one site, in our DFT code, 2 runs (108 atoms): 33 to 48 s each on 8 vCPUs (AMD EPYC 9755).", "r²SCAN single points at the full cutoff, on the fine mesh with a search for lower electronic states, and on the coarse mesh, in our DFT code, 2 runs (108 atoms): 49 to 55 s each on one H100.", "single points in PBEsol, RPBE, optB86b-vdW, in our DFT code, 2 runs (108 atoms): 10 to 14 s each on one H100."]}